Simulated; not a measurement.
{"formula": "La2Ni2Zn", "space_group": "Immm", "property": "surface energy and work function", "of": {"face": "(0 1 1)", "termination": "La, with Ni at 0.26 Å beneath it as cut"}, "method": {"name": "r²SCAN on a slab", "program": "dft", "known_error": "In our r²SCAN tests, work functions were 0.2 eV too low on average and up to 0.7 (37 faces of 16 crystals), and five elements' mean surface energies within 21% of measurement; compounds' are untested."}, "notes": ["The slab has no spin, so any moment that Ni would take up at the face is left out.", "The surface stress is rough: in our test on one face of a metal, it went from 0.8 to 1.9 N/m with the mesh and the thickness.", "The slab is bare and stoichiometric. A learned potential (PET-OMat) chose its cut and starting positions, from which r²SCAN relaxed it. A reconstruction may have been missed, and no other thickness was tried."], "structure": {"cell": {"a": 4.41, "b": 5.48, "c": 8.415}, "sites": [["La", "4i", 0, 0, 0.3033], ["Ni", "4g", 0, 0.2473, 0], ["Zn", "2b", 0, 0.5, 0.5]], "relaxed_in": "r²SCAN", "starting_structure": "a calculated one from the Materials Project", "slab": {"atoms": 15, "thickness_A": 13.8, "surface_cell": {"a": 4.41, "b": 5.48, "gamma": 66.3}}}, "values": {"surface_energy_J_per_m2": 0.82, "work_function_eV": 2.45, "tensile_surface_stress_averaged_over_directions_N_per_m": 1.0, "outer_atoms_move_out_from_slab_middle_A": {"La": 0.05}}, "ground_state": {"method": "r²SCAN", "program": "dft", "energy_above_hull_meV_per_atom": 3, "magnetic_order": "none"}, "notes_on_the_results": {"notes": ["The cut breaks 18.1 La–Ni (3.09 Å), 13.5 La–La (3.31 to 3.63 Å), 9.0 La–Zn (3.20 Å) and 4.5 Ni–Ni (2.77 Å) bonds per nm², for the two new faces together."]}, "run_times": {"this_property": ["The learned potential PET-OMat, first guess at the structure, which DFT may not use (5 atoms): 9 s on 4 vCPUs (Intel Xeon).", "The learned potential PET-OMat, screening and relaxations of candidate slabs, 3 runs (at most 112 atoms): from 29 s (1 face) to 2.8 min (13 faces) on 16 vCPUs (Intel Xeon), summing to 3.8 min.", "r²SCAN relaxation in a fixed cell, 4 runs (cell with vacuum): from 27 s (15 atoms, 81 k-points, 5 steps) to 79 s (40 atoms, 28 k-points, 6 steps) on 16 vCPUs (AMD EPYC), summing to 3.5 min.", "r²SCAN single point, 6 runs: from 27 s (15 atoms, 169 k-points, cell with vacuum) to 83 s (40 atoms, 60 k-points, cell with vacuum) on 16 vCPUs (AMD EPYC), summing to 4.7 min.", "r²SCAN single point, 2 runs (5 atoms): 21 s (1,700 k-points) and 45 s (2,080 k-points) on 4 vCPUs (AMD EPYC).", "Together these used 3.3 vCPU-hours.", "These runs were for 4 cuts of its faces together."]}}